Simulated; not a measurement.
{"formula": "K2Cr2O7", "space_group": "C2/c", "property": "relaxed structure and formation energy", "method": {"name": "r²SCAN", "program": "dft", "known_error": "On oxides and halides in our tests, it missed measured formation enthalpies by 0.07 eV per atom and volumes by 1% on average. Its competing phases and elements may have used any of our builds. Put on one zero, their energies agreed within 0.13 meV per atom in nine of ten, but about one magnetic run in fifty ended in another state."}, "notes": ["A learned potential took the relaxation's first steps, and DFT finished it. No distortion of lower symmetry was looked for, except any that an order of spins or orbitals brings, so the crystal may be unstable against one.", "The hull is built from a list of measured and predicted phases of these elements, in the same method. Most of those were relaxed by a learned potential and then loosely by DFT, which in a few left the potential's cell as it was.", "In our tests the cohesive energies of 22 transition metals missed by 0.4 eV per atom on average, and a compound carries its elements' errors in proportion.", "A label such as O1 counts that element's sites, in the structure's order.", "The formation energy is relative to bcc K, antiferromagnetic bcc Cr and O₂ molecules.", "In a chromate or an alkali metal's vanadate, the gap in r²SCAN can be too wide, as four were by 15 to 23% in our tests."], "structure": {"cell": {"a": 12.976, "b": 7.369, "c": 7.426, "beta": 91.89}, "sites": [["K", "8f", 0.146, 0.1447, 0.3624], ["Cr", "8f", 0.1033, 0.3264, 0.8684], ["O", "4e", 0, 0.5664, 0.25], ["O", "8f", 0.059, 0.1952, 0.022], ["O", "8f", 0.165, 0.2034, 0.7285], ["O", "8f", 0.1774, 0.5203, 0.4541]], "relaxed_in": "r²SCAN", "before_relaxation": {"source": "a measured one from the Crystallography Open Database", "space_group": "C2/c", "cell": {"a": 13.034, "b": 7.375, "c": 7.467, "beta": 91.92}, "sites": [["K", "8f", 0.1447, 0.1507, 0.3556], ["Cr", "8f", 0.1029, 0.3257, 0.865], ["O", "4e", 0, 0.5595, 0.25], ["O", "8f", 0.0585, 0.1929, 0.0176], ["O", "8f", 0.1625, 0.2026, 0.722], ["O", "8f", 0.1797, 0.5254, 0.4506]]}}, "values": {"formation_energy_eV_per_atom": -2.031, "energy_above_hull_meV_per_atom": 0, "cohesive_energy_eV_per_atom": 4.63, "band_gap_eV": 3.03, "gap_is_direct": true, "least_direct_gap_eV": 3.03, "density_g_per_cm3": 2.75, "volume_Å3_per_atom": 16.13, "magnetic_order": "none", "dimensions_of_bonding": 3, "is_polar": false, "nearest_neighbours_Å": {"Cr–O": 1.6, "K–O": 2.76}, "neighbours": {"K": "8 O at 2.76 to 3.01 Å [1 more O at 3.46 Å]", "Cr": "4 O (1 at 1.60, 2 at 1.61 and 1 at 1.77 Å) [CrO₄ tetrahedron, uneven bonds]", "O1": "2 Cr at 1.77 Å (127° apart)", "O2": "1 Cr at 1.61 Å and 3 K (1 at 2.76, 1 at 2.85 and 1 at 3.01 Å)", "O3": "1 Cr at 1.61 Å and 3 K (1 at 2.76, 1 at 2.77 and 1 at 2.80 Å)", "O4": "1 Cr at 1.60 Å and 2 K at 2.88 and 2.89 Å"}, "shortest_distances_of_other_pairs_Å": {"Cr–Cr": 3.16, "K–Cr": 3.52, "K–K": 3.67}, "lowest_mixture_of_other_formulas": [{"formula": "K2Cr3O10", "space_group": "P2_1/c", "share_of_atoms": 0.682, "formation_energy_eV_per_atom": -1.926, "structure_is_from": "the Materials Project"}, {"formula": "K2CrO4", "space_group": "Pnma", "share_of_atoms": 0.318, "formation_energy_eV_per_atom": -2.149, "structure_is_from": "the Materials Project"}], "energy_above_that_mixture_meV_per_atom": -34}, "measured": ["Measured at an unlisted temperature: a = 13.034 Å, b = 7.375 Å, c = 7.467 Å and β = 91.92° (Krivovichev et al., Acta Crystallographica C, 2000; COD 2010992). The relaxed volume is 1.1% smaller. In the measured cell, the relaxed fractional coordinates put every atom within 0.07 Å of its measured place.", "Measured on K2Cr2O7 (P-1): cohesive energy 4777.4 kJ/mol (enthalpy of atomisation at 298.15 K).", "Measured on K2Cr2O7 (P-1): cohesive energy 4777.4 kJ/mol (enthalpy of atomisation at 298 K).", "Measured on K2Cr2O7 (P-1): density 2.7 g/cm³ (293 to 298 K).", "Measured on K2Cr2O7 (lopezite, P-1): density 2.69 g/cm³ (synthetic).", "Measured on K2Cr2O7 (P-1): density 2.676 g/cm³ (printed as relative density).", "Measured on K2Cr2O7 (P-1): formation enthalpy -2061.5 kJ/mol (298.15 K).", "Measured on K2Cr2O7 (α, P-1): formation enthalpy -2033 kJ/mol (298 K).", "Measured on K2Cr2O7 (P-1): formation enthalpy -1.9424 eV/atom (298.15 K).", "Measured: volume 16.30 Å³/atom (293 K, diffraction)."], "notes_on_the_results": {"notes": ["Through its 4 O, Cr shares a corner with 1 Cr (Cr–O–Cr 127°). That count leaves out K.", "Another structure of this formula, a measured one (COD 2102644) in space group P-1, lies 1 meV per atom above the crystal, which counts as a tie, and has nearly the same volume.", "The relaxed crystal is itself among the listed phases, one from the Materials Project, and the Materials Project or the COD lists a sample in its space group.", "No moments survive from a start with parallel spins.", "The band gap is direct, at a point near k = (0, 0.5, 0). The valence bands are as high at the zone-boundary point k = (0.5, 0.5, 0), to within 0.01 eV. Here k is in the reciprocal axes of the conventional cell."]}, "run_times": {"relaxation_and_ground_state": ["The learned potential PET-OMat, first guess at the structure, which DFT may not use (22 atoms): 8 s on 4 vCPUs (Intel Xeon).", "r²SCAN single point, 2 runs (22 atoms): 30 s (3×3×3 k-mesh, spin-polarised) and 39 s (120 k-points) on 4 vCPUs (Intel Xeon Platinum 8488C).", "r²SCAN relaxation (22 atoms, 3×3×3 k-mesh, 7 steps): 40 s on 4 vCPUs (AMD EPYC 7R43).", "r²SCAN single point with band energies, 2 runs (22 atoms, 3×3×3 k-mesh): 12 s (bands at 15 k-points) and 60 s (bands at 66 k-points) on 4 vCPUs (Intel Xeon).", "r²SCAN single point with band energies (22 atoms, 3×3×3 k-mesh, bands at 37 k-points): 7 s on 16 vCPUs (AMD EPYC).", "Together these used 14 vCPU-minutes."]}}